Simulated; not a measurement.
{"formula": "Ca8Mg2Ag", "space_group": "C2/m", "property": "orbital make-up of the electronic states", "method": {"name": "r²SCAN, with Löwdin's projections of the states", "program": "our DFT code", "known_error": "In our tests on 61 crystals, our DFT code and VASP agreed within 0.05 eV on a centre and 1 point on a share nine times in ten, but another choice of orbitals often changes a share by 10 to 60% of itself, and typically moves a centre by 0.1 eV, or by 0.3 for an early metal's d and 0.7 for a metal's p."}, "notes": ["Our DFT code projects the states on free atoms' orbitals, made orthogonal by Löwdin's method, and our own script averages over energy, so counts and shares are approximate.", "A shell's centre is the mean energy of the middle 80% of its filled states, over all its element's atoms, and its marks are the means around their 10% and 90% points. Its count includes its share of the bonds, so a formally empty shell has one too.", "Energies are from the Fermi level, and states are counted down to −12 eV. A shell may have gaps between its marks, so its centre is a mean and needn't be a level. Weight in a distant band can pull a mark far out, and the centre too.", "Densities of states are of both spins, and are converged to about 5%, except beside narrow peaks and in dips. Those at the Fermi level are averaged over about 0.1 eV, so beside a steep edge they take in its tail.", "The rest of the states lies in shells that aren't named, such as most elements' outer s, or in no orbital, as between the atoms. Most metals' empty p shells aren't projected on, so their neighbours' counts and shares take in part of that weight.", "The empty d shell of Ca is projected on for the shares, and not for the counts.", "The d shell of Ca is wide enough to take in part of the neighbours' states, so its weight at the Fermi level can be too high."], "values": {"filled_shells": {"Ag 4d": {"electrons_per_atom": 9.9, "centre_eV": -4.96, "lower_mark_eV": -5.1, "upper_mark_eV": -4.9}}, "states_at_the_fermi_level_per_eV_per_atom": 1.12, "mean_states_per_eV_per_atom_in_ranges_from_the_fermi_level": {"−1.5 to 0 eV": 0.64, "−0.3 to 0 eV": 0.97, "0 to 0.3 eV": 1.03, "0 to 1.5 eV": 1.01}, "shares_at_the_fermi_level_percent": {"Ca 3d": 64, "the rest": 36}, "states_at_the_fermi_level_per_eV_per_atom_of_its_element": {"Ca 3d": 0.98, "Ag 4d": 0.027}}, "structure": {"cell": {"a": 19.272, "b": 5.72, "c": 7.444, "beta": 108.08}, "sites": [["Ca", "4i", 0.0952, 0, 0.4321], ["Ca", "4i", 0.1509, 0, 0.9562], ["Ca", "4i", 0.2965, 0, 0.7144], ["Ca", "4i", 0.4821, 0, 0.2206], ["Mg", "4i", 0.3178, 0, 0.2848], ["Ag", "2a", 0, 0, 0]], "relaxed_in": "r²SCAN", "starting_structure": "a calculated one from the Alexandria database"}, "ground_state": {"method": "r²SCAN", "program": "our DFT code", "energy_above_hull_meV_per_atom": 50, "magnetic_order": "none"}, "notes_on_the_results": {"notes": ["Within 1.5 eV of the Fermi level the density of states, per eV and atom and averaged over about 0.1 eV, is highest (1.27) at +1.25 eV. Within 1.5 eV of the Fermi level it is lowest (0.42) at the lower end of that range."]}, "run_times": {"this_property": ["Our DFT code, r²SCAN single point with density of states, 2 runs (11 atoms, 245 k-points, 1,440-point k-mesh for the density of states): 72 to 86 s each on 16 vCPUs (AMD EPYC).", "Of these, the runs added for the analysis of the shells (methods run: r²SCAN) used 19 vCPU-minutes.", "Of these, the runs added for the analysis of the Fermi level (methods run: r²SCAN) used 23 vCPU-minutes.", "A calculation may also rest on runs that weren't added for it."]}}